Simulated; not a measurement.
{"formula": "Sc12Ni6Pd", "space_group": "Im-3", "property": "relaxed structure and formation energy", "method": {"name": "r²SCAN", "program": "dft", "known_error": "On alloys and other crystals with few anions or none in our tests, it missed measured formation enthalpies by 0.05 eV per atom and volumes by 1.5% on average. Its competing phases and elements may have used any of our builds. Put on one zero, their energies agreed within 0.13 meV per atom in nine of ten, but about one magnetic run in fifty ended in another state."}, "notes": ["A learned potential took the relaxation's first steps, and DFT finished it. No distortion of lower symmetry was looked for, except any that an order of spins or orbitals brings, so the crystal may be unstable against one.", "The hull is built from a list of measured and predicted phases of these elements, in the same method. Most of those were relaxed by a learned potential and then loosely by DFT, which in a few left the potential's cell as it was.", "In our tests the cohesive energies of 22 transition metals missed by 0.4 eV per atom on average, and a compound carries its elements' errors in proportion.", "The states at the Fermi level are averaged over about 0.1 eV.", "The formation energy is relative to hcp Sc (ferromagnetic in r²SCAN, unlike the real metal; the moments lower that metal by about 40 meV per Sc atom), ferromagnetic fcc Ni and fcc Pd (ferromagnetic in r²SCAN, unlike the real metal; the moments lower that metal by about 10 meV per Pd atom).", "Our list of phases has no other structure of this formula, so none was compared."], "caution": "Some of these results are doubtful; see the notes after them.", "values": {"formation_energy_eV_per_atom": -0.366, "energy_above_hull_meV_per_atom": 50, "cohesive_energy_eV_per_atom": 4.59, "band_gap_eV": 0.0, "states_at_fermi_level_per_eV_per_atom": 0.9, "unenhanced_sommerfeld_coefficient_mJ_per_K2_per_mol_of_atoms": 2.13, "density_g_per_cm3": 4.66, "volume_Å3_per_atom": 18.73, "magnetic_order": "ferromagnetic", "kind_of_order_is_decided_in_this_method": true, "net_moment_μB_per_formula_unit": 3.73, "dimensions_of_bonding": 3, "is_polar": false, "nearest_neighbours_Å": {"Ni–Ni": 2.36, "Sc–Ni": 2.45, "Sc–Pd": 3.11}, "neighbours": {"Sc": "4 Ni (1 at 2.45, 2 at 2.74 and 1 at 3.16 Å), 1 Pd at 3.11 Å and 9 Sc (4 at 3.26, 1 at 3.32 and 4 at 3.35 Å)", "Ni": "1 Ni at 2.36 Å and 8 Sc (2 at 2.45, 4 at 2.74 and 2 at 3.16 Å)", "Pd": "12 Sc at 3.11 Å [icosahedron]"}, "lowest_mixture_of_other_formulas": [{"formula": "Sc2Ni", "space_group": "Pnma", "share_of_atoms": 0.474, "formation_energy_eV_per_atom": -0.337, "structure_is_by_analogy": true}, {"formula": "Sc4NiPd", "space_group": "F-43m", "share_of_atoms": 0.316, "formation_energy_eV_per_atom": -0.502, "structure_is_by_analogy": true}, {"formula": "ScNi", "space_group": "Pm-3m", "share_of_atoms": 0.21, "formation_energy_eV_per_atom": -0.466, "structure_is_from": "the Materials Project"}], "energy_above_that_mixture_meV_per_atom": 50}, "structure": {"cell": {"a": 8.929}, "sites": [["Sc", "24g", 0, 0.1858, 0.2951], ["Ni", "12e", 0.1319, 0, 0.5], ["Pd", "2a", 0, 0, 0]], "relaxed_in": "r²SCAN", "before_relaxation": {"source": "a calculated one from the Alexandria database", "space_group": "Im-3", "cell": {"a": 8.969}, "sites": [["Sc", "24g", 0, 0.1848, 0.2946], ["Ni", "12e", 0.1333, 0, 0.5], ["Pd", "2a", 0, 0, 0]]}}, "notes_on_the_results": {"notes": ["DFT often gives a metal weak moments that the real one lacks, so this one's may not be real."]}, "run_times": {"relaxation_and_ground_state": ["The learned potential PET-OMat, first guess at the structure, which DFT may not use (19 atoms): 8 s on 4 vCPUs (AMD EPYC).", "r²SCAN single point, 7 runs (19 atoms): from 18 s (5×5×5 k-mesh, light settings) to 49 s (5×5×5 k-mesh, spin-polarised, light settings) on 4 vCPUs (Intel Xeon), summing to 3.7 min.", "r²SCAN single point, 6 runs (spin-polarised): from 15 s (19 atoms, 6×6×6 k-mesh, light settings) to 71 s (38 atoms, 108 k-points, light settings) on 16 vCPUs, summing to 4.3 min.", "r²SCAN relaxation (19 atoms, 5×5×5 k-mesh, spin-polarised, 5 steps): 46 s on 16 vCPUs (Intel Xeon).", "r²SCAN single point with band energies (19 atoms, 256 k-points, bands at 59 k-points, spin-polarised): 80 s on 16 vCPUs (Intel Xeon).", "Together these used 2.0 vCPU-hours."]}}